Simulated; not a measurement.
{"formula": "Y3SnC", "space_group": "Pm-3m", "property": "Bader charges", "method": {"name": "r²SCAN, with Bader's analysis of the density", "program": "our DFT code", "known_error": "In our tests on over 100 crystals, our DFT code's and VASP's mean charges of an element differed by 0.01 e in the median, and by about 0.3 e at most, in perchlorates, where our DFT code's match a calculation with all the electrons."}, "notes": ["A Bader charge is not an oxidation state: in a salt it's usually smaller, and in an alloy it also counts how the atoms share the space.", "Our own script averages the atoms' charges, and gives any maximum of the density on a bond between two like atoms of a non-metal or metalloid to those atoms.", "Electrons between the atoms, as in an electride, count as an atom's unless the density has a maximum there.", "The values leave out spin–orbit coupling."], "structure": {"cell": {"a": 4.887}, "sites": [["Y", "3c", 0, 0.5, 0.5], ["Sn", "1a", 0, 0, 0], ["C", "1b", 0.5, 0.5, 0.5]], "relaxed_in": "r²SCAN", "starting_structure": "a calculated one from the Materials Project"}, "values": {"mean_charges_e": {"Y": 1.57, "Sn": -2.31, "C": -2.4}, "mean_basin_volumes_Å3": {"Y": 17.0, "Sn": 46.2, "C": 19.3}}, "ground_state": {"method": "r²SCAN", "program": "our DFT code", "energy_above_hull_meV_per_atom": 0, "magnetic_order": "none"}, "run_times": {"this_property": ["Our DFT code, r²SCAN single point with Bader charges (5 atoms, 686 k-points): 7 s on 4 vCPUs (Intel Xeon)."]}}